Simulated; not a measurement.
{"formula": "Ti2IrPt", "space_group": "P4/mmm", "property": "magnetic moments under pressure", "method": {"name": "r²SCAN, from cells of slightly less and more volume with the shape and atoms relaxed, at 0 K", "program": "dft", "known_error": "In our tests of r²SCAN on three strongly magnetic metals, the net moment's fall with pressure was within 12% of the measured one in two of them, but three times too small in YFe₂, and in 29 crystals whose d ln m/d ln V was 1 or more, another meta-GGA found no magnetic order in half, and typically differed by a factor of two in the rest."}, "notes": ["The values leave out spin–orbit coupling."], "caution": "The crystal's structure or ground state is in some doubt; see the notes after the results.", "values": {"log_moment_slope_with_log_volume": 0.94, "hydrostatic_bulk_modulus_GPa": 223}, "structure": {"cell": {"a": 2.865, "c": 7.385}, "sites": [["Ti", "2g", 0, 0, 0.2393], ["Ir", "1c", 0.5, 0.5, 0], ["Pt", "1d", 0.5, 0.5, 0.5]], "relaxed_in": "r²SCAN", "starting_structure": "a calculated one from the Alexandria database"}, "ground_state": {"method": "r²SCAN", "program": "dft", "energy_above_hull_meV_per_atom": 26, "magnetic_order": "antiferromagnetic"}, "notes_on_the_results": {"notes": ["With 2% less and more volume (steps of 0.02 in ln V), and the shape and atoms relaxed, in the same magnetic order, the pressure changes by +4.67 and −4.27 GPa, which is a bulk modulus of 223 GPa. Each 1% of volume changes a by 0.35% and c by 0.31%.", "The integral of the spin density's size, which is 0.24 μB per atom, changes by −1.82% when squeezed and by +1.93% when stretched, so d ln m/d ln V is 0.94.", "The remaining notes are on the crystal's structure and ground state.", "DFT often gives a metal weak moments that the real one lacks, so this one's may not be real."]}, "run_times": {"this_property": ["r²SCAN relaxation in a fixed cell, 5 runs (4 atoms, 3,468 k-points, spin-polarised): from 15 s (1 step) to 30 s (3 steps) on 16 vCPUs (AMD EPYC), summing to 1.8 min."]}}